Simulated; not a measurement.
{"formula": "TiV3N4", "space_group": "Pm-3m", "property": "magnetic ordering temperature, exchange couplings and magnons", "method": {"name": "r²SCAN linear response, with a classical Monte Carlo", "program": "The DFT code and UppASD 6.0.2"}, "notes": ["The spins are turned slightly, with all the electrons free to relax, and the energy is mapped on E = −Σ J e·e over pairs of unit vectors, so a positive J favours parallel spins.", "The model leaves out anisotropy, which can hold a collinear order against a small gain.", "The Curie–Weiss temperature is much rougher than an ordering temperature, and can have the wrong sign where couplings compete.", "A coupling's neighbours are the number of such pairs that an atom of its first site has, on average.", "The remaining notes are on the crystal's structure and ground state.", "r²SCAN can give a metal moments that are too large, or that the real one lacks, and can choose the wrong order."], "caution": "Some of these results are doubtful; see the notes after them.", "structure": {"cell": {"a": 4.18}, "sites": [["Ti", "1a", 0, 0, 0], ["V", "3c", 0, 0.5, 0.5], ["N", "1b", 0.5, 0.5, 0.5], ["N", "3d", 0.5, 0, 0]], "relaxed_in": "r²SCAN", "starting_structure": "an ordered model of a disordered alloy, made by putting other elements into a structure from the Materials Project or the Crystallography Open Database and relaxing it with the learned potential PET-OMat"}, "values": {"neel_temperature_K": null, "mean_field_temperature_K": null, "curie_weiss_temperature_K": -844, "model_keeps_the_order": false, "magnon_bandwidth_meV": null, "mean_spins_with_what_they_induce_μB": {"V": 1.64}, "chief_couplings": [{"pair": "V–V", "distance_Å": 2.96, "neighbours": 4, "spins": "opposed", "J_meV": -22.9}, {"pair": "V–V", "distance_Å": 2.96, "neighbours": 4, "spins": "parallel", "J_meV": -10.0}, {"pair": "V–V", "distance_Å": 4.18, "neighbours": 4, "spins": "opposed", "J_meV": -18.9}, {"pair": "V–V", "distance_Å": 4.18, "neighbours": 2, "spins": "opposed", "J_meV": -7.4}, {"pair": "V–V", "distance_Å": 5.12, "neighbours": 4, "spins": "parallel", "J_meV": -2.2}, {"pair": "V–V", "distance_Å": 5.12, "neighbours": 4, "spins": "parallel", "J_meV": 1.6}, {"pair": "V–V", "distance_Å": 5.12, "neighbours": 8, "spins": "opposed", "J_meV": -0.1}, {"pair": "V–V", "distance_Å": 5.91, "neighbours": 12, "spins": "parallel", "J_meV": {"from": -6.0, "to": 2.9}}, {"pair": "V–V", "distance_Å": 6.61, "neighbours": 8, "spins": "parallel", "J_meV": 1.4}, {"pair": "V–V", "distance_Å": 6.61, "neighbours": 8, "spins": "opposed", "J_meV": -0.3}, {"pair": "V–V", "distance_Å": 8.87, "neighbours": 24, "spins": "half opposed", "J_meV": {"from": -0.2, "to": 1.9}}]}, "ground_state": {"method": "r²SCAN", "program": "dft", "energy_above_hull_meV_per_atom": 70, "magnetic_order": "antiferromagnetic"}, "notes_on_the_results": {"notes": ["In this calculation it is a metal.", "All of one atom's couplings add up to: V +154 meV. In such a sum each counts as positive where it favours this order. The model fades them out between 12 and 24 Å, and each sum is of the faded ones, though the chief couplings are given whole. Pairs that the crystal's symmetry relates have different couplings in this order, which no Heisenberg model on a rigid lattice would give. One cause may be that the order strains the cell, so that the pairs' lengths differ from those listed by up to 0.02 Å. The couplings are therefore averaged for all but the magnons, and then add up to: V +85.6 meV. In the model, parallel spins lie 152 meV per spin above this order, with the structure held.", "Cooled in UppASD, the model ends in a spiral or canted state, 7.0 meV per spin below this order. That gain is 14.1% of the cooled state's energy. In that state the V–V pairs at 2.96 Å that are opposed in this order have a mean cosine of 0.00, and the V–V pairs at 2.96 Å that are parallel in this order have a mean cosine of 0.00.", "In a classical Monte Carlo (UppASD) the cooled state orders at 222 K, against 385 K in mean field. Since that state isn't the collinear order that was calculated, neither of its temperatures is given as a value. Couplings from small turns may not hold so far from the calculated order, so they suggest only that turning some spins would lower it.", "The response is on a k-mesh of 729 points, with a smearing of 0.1 eV.", "A metal's distant couplings converge slowly. In our test on 142 metals of up to 16 atoms, by the force theorem, a k-mesh 1.5 times as fine, with the couplings faded out by 36 Å, changed the mean-field temperature by a median 1%. It changed those stiffnesses and magnon speeds that we would give as values by a median 3%, and one in ten by over 14%, and it reversed the order's stability against small turns in 9 of the metals.", "The remaining notes are on the crystal's structure and ground state.", "In its magnetic order, a distortion strains the crystal by up to 0.5%, which is averaged out in the structure that is given."]}, "run_times": {"this_property": ["r²SCAN single point (16 atoms, 5×5×5 k-mesh, spin-polarised, light settings): 6 s on 4 vCPUs (AMD EPYC).", "r²SCAN single point with exchange couplings (16 atoms, 9×9×9 k-mesh, spin-polarised): 19 min on 8 vCPUs (Intel Xeon).", "UppASD, classical Heisenberg Monte Carlo temperature scan with the model's ground state and spin waves (6 spins and 7,008 couplings per cell, supercells of some thousands of spins): 10 min on 4 vCPUs (AMD EPYC).", "Together these used 3.3 vCPU-hours."]}}